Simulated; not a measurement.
{"formula": "LuTiO3", "space_group": "Pnma", "property": "effective masses", "method": {"name": "r²SCAN+U without spin–orbit coupling or phonons, as the bare bands' conductivity masses, averaged over each edge's carriers at 300 K", "program": "The DFT code and BoltzTraP2 26.3.1"}, "notes": ["A carrier's mass is the harmonic mean over directions.", "The distance to the next band is the least at one k-point, among the states within 0.1 eV of the edge.", "A density-of-states mass is that of one band with both spins which would hold as many carriers.", "r²SCAN puts lutetium's filled 4f level too high, so it may form the valence top here or mix into it, where a real crystal's doesn't.", "The moments are held in their order, which a real crystal may have lost at 300 K. Another order, even of nearly the same energy, can halve or double a heavy mass.", "These masses can depend strongly on the U, and with the same U two codes differed by a quarter in one of our tests. Real carriers in such a crystal may hop as small polarons, which are left out.", "Coordinates of k are in the reciprocal axes of the conventional cell.", "The remaining notes are on the crystal's structure and ground state.", "r²SCAN+U can choose the wrong magnetic order, or give one to a crystal that really has none.", "A U can give moments to a compound with one d electron that really has none, as it does the metal SrVO₃, and VO₂, whose ions really pair."], "caution": "Some of these results are doubtful; see the notes after them.", "structure": {"cell": {"a": 5.66, "b": 7.578, "c": 5.261}, "sites": [["Lu", "4c", 0.0759, 0.25, 0.4753], ["Ti", "4a", 0, 0, 0], ["O", "4c", 0.4475, 0.25, 0.6358], ["O", "8d", 0.1865, 0.5633, 0.6878]], "relaxed_in": "r²SCAN+U (U = 1.4 eV on Ti)", "starting_structure": "a calculated one from the Open Quantum Materials Database"}, "values": {"electron_mass_mₑ": 3.1, "electron_masses_by_direction_mₑ": {"along c": 2.0, "along a": 2.9, "along b": 7.0}, "electron_density_of_states_mass_mₑ": 2.4, "effective_density_of_conduction_states_at_300_K_per_cm3": 9.6e+19, "conduction_bottom_at": "Γ", "distance_to_the_next_conduction_band_of_its_spin_eV": 0.0, "distance_to_the_conduction_bottom_of_the_other_spin_eV": 0.58, "hole_mass_mₑ": 6.1, "hole_masses_by_direction_mₑ": {"along c": 4.8, "along b": 7.0, "along a": 7.2}, "hole_density_of_states_mass_mₑ": 8.1, "effective_density_of_valence_states_at_300_K_per_cm3": 5.7e+20, "valence_top_at": "near k = (0.41, 0.34, 0)", "distance_to_the_next_valence_band_of_its_spin_eV": 0.0, "distance_to_the_valence_top_of_the_other_spin_eV": "over 3"}, "ground_state": {"method": "r²SCAN+U", "program": "dft", "energy_above_hull_meV_per_atom": 0, "magnetic_order": "ferromagnetic"}, "notes_on_the_results": {"notes": ["Holes, whose edge lies at a point near k = (0.41, 0.34, 0): 4.81 mₑ along c, 7.00 along b and 7.18 along a, with a harmonic mean of 6.12. Their density-of-states mass, that of one band with both spins which would hold as many carriers as all their valleys do, is 8.05 mₑ. At the edge's own wavevector, the next band of its spin lies 0.03 eV lower. Among the states within 0.1 eV of the edge, that vertical distance falls to zero. The other spin's edge lies about 3.08 eV lower.", "The gap of these bands, 1.27 eV, is well under HSE06's, 2.26, but HSE06 can overstate the gaps of such compounds, so either may be the nearer."], "on_the_method": {"known_error": "We have no test on magnets or on bands as narrow as its electrons' and holes', whose masses depend strongly on the functional and the U, and whose real carriers often hop as small polarons."}}, "run_times": {"this_property": ["r²SCAN+U single point with band energies, 7 runs (20 atoms, 200 k-points, spin-polarised): from 13 s (bands at 4 k-points) to 55 s (bands at 320 k-points) on 16 vCPUs (AMD EPYC), summing to 4.0 min.", "BoltzTraP2, band interpolation and Boltzmann transport (20 atoms, 8 bands, 475 irreducible k-points): 22 s on 4 vCPUs (AMD EPYC).", "Together these used 65 vCPU-minutes."]}}